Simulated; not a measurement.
{"guest": "Ni", "face": "tetragonal WSi₂(112)", "about": "Ni in place of Si, from the face inwards. That bears on whether it gathers at the face of a growing film of WSi2, or is buried in it. The face was cut from the crystal with a = 3.23, c = 7.86 Å, with Si outermost. Its outer atoms shift off their symmetric places, in patterns that lie within 0.02 eV a cell of one another.", "method": "Plane-wave PAW DFT in VASP 6.6.1, with its usual datasets at 450 eV. rev-vdW-DF2 made the structures, from the proposals of the learned potential PET-MAD. RPBE, BEEF-vdW and r²SCAN+rVV10 are single points on those, with all lengths scaled to each one's own lattice. The face is an ideal one, in a small cell with no other defect, and energies are electronic unless they say otherwise. The slab is W20Si48, 10.4 Å thick with its lowest 20 atoms held, in a cell of 0.83 nm² by 24 Å. Its k-mesh is 3×2 shifted for structures and 4×4 shifted for energies, which are extrapolated from a Gaussian smearing of 0.2 eV, and have a dipole correction. The slab's runs have no spin, and each state was tested for a magnet from one start in rev-vdW-DF2. Against rev-vdW-DF2's, lengths are +0.5% in RPBE, +0.0% in BEEF-vdW, -0.6% in r²SCAN+rVV10. The guest is counted from ferromagnetic solid Ni, and the atom that it replaces from solid Si, which needn't be in equilibrium with this compound.", "search": "One Si atom was replaced in each of 4 of its planes. At each site, PET-MAD relaxed 32 starts up to 1.5 Å off the site, and DFT the lowest one or two that stayed within 2.4 Å of it and left the other atoms on theirs. Any structure in which whole planes of the film had slid was set aside, even if lower, since these values are for the unfaulted film. The guest may be lower between the atoms, on top of the face, or where a neighbour has filled the site, none of which is sought here, and nor is any barrier.", "known_errors": ["Our check against measurements, mostly quoted ones, had only lone atoms in pure metals, with no halogen and only two on a lattice site. It added the interstitials' zero-point energies. For the deepest H's energy against the enthalpy of solution in the bulk, in 14 cases (H), rev-vdW-DF2 was off by a mean 0.11 eV (24% of their mean size), and by 21% in the changes between them, which met our mark. The first figure is 42% in RPBE, 52% in BEEF-vdW and 23% in r²SCAN+rVV10. For the face's state against the deepest, beside the enthalpy of segregation, in 15 cases (C, S, Si and H), rev-vdW-DF2 was off by a mean 0.29 eV (23% of their mean size), and by 56% in the changes between them, which missed our mark. The first figure is 25% in RPBE, 25% in BEEF-vdW and 30% in r²SCAN+rVV10. Those on a lattice site were off by 0.70 eV (50%) and 0.75 eV (79%), against measurements that we had marked beforehand as weak.", "In random samples, the differences between a case's states and tops moved by a mean 0.01 eV (1% of their mean size) and at most 0.10 eV, in 174 cases, with two more k-points each way in rev-vdW-DF2. Lone atoms' formation energies then moved by a mean 0.01 eV (1% of their mean size) and at most 0.14 eV, in 171 cases. The Bader charges' grid wasn't tested.", "Our DFT code, a second code with its own datasets, differed on the energies between states and tops by a mean 0.02 eV (1% of their mean size) and at most 0.14 eV, in 122 cases, and in r²SCAN+rVV10 by a mean 0.02 eV (1% of their mean size) and at most 0.15 eV, in 122 cases. It didn't repeat the formation energies.", "On lattice sites, a larger slab moved those differences in rev-vdW-DF2 by a mean 0.11 eV (13% of their mean size) and at most 0.53 eV, in 18 cases, and the formation energies by a mean 0.09 eV (5% of their mean size) and at most 0.59 eV, in 20 cases.", "Between the atoms, a larger slab moved those differences in rev-vdW-DF2 by a mean 0.08 eV (4% of their mean size) and at most 0.37 eV, in 9 cases, and the formation energies by a mean 0.05 eV (4% of their mean size) and at most 0.20 eV, in 9 cases.", "With three times the starts, on the same potential, 1 of 119 states and 1 of 15 tops were new or over 0.05 eV lower."], "sites": [{"site_under_the_outermost_atoms_Å": 0.0, "the_guest_lies": "in the site", "formation_energy_eV": {"rev-vdW-DF2": 0.62, "RPBE": 0.5, "BEEF-vdW": 0.5, "r²SCAN+rVV10": 0.7, "range": "0.20 eV, 34% of their mean size", "signs": "agree"}, "energy_over_that_at_4.4_Å_eV": {"rev-vdW-DF2": -0.79, "RPBE": -0.9, "BEEF-vdW": -0.93, "r²SCAN+rVV10": -0.86, "range": "0.14 eV, 16% of their mean size", "signs": "agree"}, "in_rev-vdW-DF2": {"move_off_the_site_Å": 0.76, "height_over_the_clean_face's_outermost_atoms_Å": -0.25, "nearest_neighbours_Å": {"Si": [2.23, 2.32, 2.33], "W": [2.56, 2.71]}, "bader_charge_e": -0.4, "largest_move_of_a_film_atom_Å": 0.38, "it_and_its_neighbours_Å": "Ni 0.00 0.00 -0.25; Si -1.61 1.53 -0.43; Si -1.58 -0.98 -1.64; Si 0.72 0.13 -2.46; W 0.73 -2.23 -1.27; W 0.70 2.44 -1.21"}}, {"site_under_the_outermost_atoms_Å": 0.5, "the_guest_lies": "in the site", "formation_energy_eV": {"rev-vdW-DF2": -0.04, "RPBE": -0.11, "BEEF-vdW": -0.1, "r²SCAN+rVV10": 0.05, "range": "0.16 eV, of values near zero", "signs": "differ"}, "energy_over_that_at_4.4_Å_eV": {"rev-vdW-DF2": -1.45, "RPBE": -1.51, "BEEF-vdW": -1.52, "r²SCAN+rVV10": -1.51, "range": "0.07 eV, 5% of their mean size", "signs": "agree"}, "in_rev-vdW-DF2": {"move_off_the_site_Å": 0.14, "height_over_the_clean_face's_outermost_atoms_Å": -0.38, "nearest_neighbours_Å": {"Si": [2.25, 2.25, 2.4, 2.62], "W": [2.7, 2.71, 2.75]}, "bader_charge_e": -0.43, "largest_move_of_a_film_atom_Å": 0.48, "it_and_its_neighbours_Å": "Ni 0.00 0.00 -0.38; Si 1.84 -1.25 -0.12; Si -1.85 -1.25 -0.12; Si 0.00 2.12 -1.50; Si 0.00 -2.28 -1.67; W -2.34 1.04 -1.25; W 2.35 1.04 -1.24; W 0.00 -0.05 -3.12"}}, {"site_under_the_outermost_atoms_Å": 2.5, "the_guest_lies": "in the site", "formation_energy_eV": {"rev-vdW-DF2": 0.92, "RPBE": 0.9, "BEEF-vdW": 0.94, "r²SCAN+rVV10": 1.01, "range": "0.11 eV, 12% of their mean size", "signs": "agree"}, "energy_over_that_at_4.4_Å_eV": {"rev-vdW-DF2": -0.49, "RPBE": -0.5, "BEEF-vdW": -0.49, "r²SCAN+rVV10": -0.56, "range": "0.07 eV, 14% of their mean size", "signs": "agree"}, "in_rev-vdW-DF2": {"move_off_the_site_Å": 0.11, "height_over_the_clean_face's_outermost_atoms_Å": -2.44, "nearest_neighbours_Å": {"Si": [2.3, 2.45, 2.52, 2.59, 2.61], "W": [2.65, 2.67, 2.7, 2.7, 2.71]}, "bader_charge_e": -0.34, "largest_move_of_a_film_atom_Å": 0.43, "it_and_its_neighbours_Å": "Ni 0.00 0.00 -2.44; Si -0.35 -0.02 -0.17; Si 0.00 -2.11 -3.68; Si 2.18 -1.04 -1.70; Si -2.24 -1.04 -1.68; Si 0.01 2.26 -3.74; W 0.00 2.35 -1.21; W 0.00 -2.33 -1.14; W -2.29 1.24 -3.13; W 0.00 0.08 -5.14; W 2.31 1.24 -3.14"}}, {"site_under_the_outermost_atoms_Å": 4.4, "the_guest_lies": "in the site", "formation_energy_eV": {"rev-vdW-DF2": 1.41, "RPBE": 1.39, "BEEF-vdW": 1.43, "r²SCAN+rVV10": 1.57, "range": "0.18 eV, 12% of their mean size", "signs": "agree"}, "in_rev-vdW-DF2": {"move_off_the_site_Å": 0.07, "height_over_the_clean_face's_outermost_atoms_Å": -4.36, "nearest_neighbours_Å": {"Si": [2.49, 2.5, 2.51, 2.51, 2.59], "W": [2.64, 2.66, 2.71, 2.72, 2.74]}, "bader_charge_e": -0.3, "largest_move_of_a_film_atom_Å": 0.45, "it_and_its_neighbours_Å": "Ni 0.00 0.00 -4.36; Si 2.17 -1.07 -3.80; Si -2.18 -1.07 -3.80; Si 0.00 -2.14 -5.68; Si -0.04 0.01 -1.86; Si 0.00 2.21 -5.70; W -0.01 -2.31 -3.09; W -0.01 2.35 -3.12; W 2.31 1.19 -5.13; W -2.32 1.19 -5.13; W -0.01 0.05 -7.10"}}], "doubts": ["Some of these results are doubtful; see the notes after them."], "notes_on_the_results": {"doubts": ["The state at 0.0 Å isn't the lowest that was found. A structure with the guest over 2.4 Å from the site lies 0.69 eV lower, in rev-vdW-DF2 on the structures' mesh, and such structures weren't sought for themselves.", "The state at 2.5 Å isn't the lowest that was found. A structure with one of the film's atoms moved by over 1.5 Å lies 0.07 eV lower, in rev-vdW-DF2 on the structures' mesh, and such structures weren't sought for themselves."]}, "run_times": ["rev-vdW-DF2 single points on a crystal at several volumes in VASP, 3 runs (1 to 3 atoms): 327 to 395 s each on 16 vCPUs (AMD EPYC, Intel Xeon).", "RPBE single points on a crystal at several volumes in VASP, 3 runs (1 to 3 atoms): 23 to 76 s each on 16 vCPUs (AMD EPYC, Intel Xeon).", "BEEF-vdW single points on a crystal at several volumes in VASP, 3 runs (1 to 3 atoms): 380 to 552 s each on 16 vCPUs (AMD EPYC).", "r²SCAN+rVV10 single points on a crystal at several volumes in VASP, 3 runs (1 to 3 atoms): 106 to 367 s each on 16 vCPUs (AMD EPYC).", "a search with the learned potential PET-MAD, 5 runs (68 atoms): 49 to 108 s each on 16 vCPUs (AMD EPYC).", "rev-vdW-DF2 relaxation of a slab in VASP, with the learned potential PET-MAD choosing the steps, 9 runs (68 atoms): 608 to 2,813 s each on 16 vCPUs (AMD EPYC, Intel Xeon).", "rev-vdW-DF2 single point on a slab in VASP, with Bader's charges by critic2, 6 runs (68 atoms): 536 to 1,204 s each on 16 vCPUs (AMD EPYC).", "RPBE, BEEF-vdW and r²SCAN+rVV10 single points on a slab in VASP, 5 runs (68 atoms): 3,207 to 5,052 s each on 16 vCPUs (AMD EPYC, Intel Xeon).", "rev-vdW-DF2 test for spin in VASP, 5 runs (68 atoms): 781 to 4,689 s each on 16 vCPUs (AMD EPYC, Intel Xeon)."]}